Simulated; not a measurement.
{"formula": "NbRuAs", "space_group": "F-43m", "property": "Bader charges", "method": {"name": "r²SCAN, with Bader's analysis of the density", "program": "our DFT code", "known_error": "In our tests on over 100 crystals, our DFT code's and VASP's mean charges of an element differed by 0.01 e in the median, and by about 0.3 e at most, in perchlorates, where our DFT code's match a calculation with all the electrons."}, "notes": ["A Bader charge is not an oxidation state: in a salt it's usually smaller, and in an alloy it also counts how the atoms share the space.", "Our own script averages the atoms' charges, and gives any maximum of the density on a bond between two like atoms of a non-metal or metalloid to those atoms."], "structure": {"cell": {"a": 5.935}, "sites": [["Nb", "4a", 0, 0, 0], ["Ru", "4c", 0.25, 0.25, 0.25], ["As", "4b", 0.5, 0.5, 0.5]], "relaxed_in": "r²SCAN", "starting_structure": "a calculated one from the Alexandria database"}, "values": {"mean_charges_e": {"Nb": 1.33, "Ru": -0.77, "As": -0.56}, "mean_basin_volumes_Å3": {"Nb": 14.5, "Ru": 18.1, "As": 19.6}}, "ground_state": {"method": "r²SCAN", "program": "our DFT code", "energy_above_hull_meV_per_atom": 0, "magnetic_order": "none"}, "notes_on_the_results": {"notes": ["The remaining notes are on the crystal's structure and ground state.", "At its size, the gap in r²SCAN is typically 20 to 40% too narrow, by our tests, and can be under half the real one."]}, "run_times": {"this_property": ["Our DFT code, r²SCAN single point with Bader charges (3 atoms, 9×9×9 k-mesh): 7 s on 4 vCPUs (AMD EPYC)."]}}